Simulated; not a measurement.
{"formula": "Ca4CuP3", "space_group": "P6_3/mmc", "property": "spin–orbit splittings at the band edges", "method": {"name": "r²SCAN with spin–orbit coupling", "program": "dft", "known_error": "In our tests on 11 semiconductors with no atom heavier than tellurium, r²SCAN's split-off energies were typically 5% under the measured ones (in Carrier and Wei, arXiv:cond-mat/0403409), while its gaps are usually too narrow, and its spin splittings have had only one test against measurement (Sakano et al., arXiv:1205.3005)."}, "notes": ["The bands, and so the gap, were made self-consistent with spin–orbit coupling, with no atom moved.", "The crystal has an inversion, which with time reversal keeps every level twofold, so no band's spins are split."], "values": {"r²SCAN_gap_without_the_coupling_eV": 0.87, "r²SCAN_gap_with_the_coupling_eV": 0.85, "valence_top_at": "Γ", "conduction_bottom_at": "M", "valence_spin_splitting_meV": 0, "valence_spin_splitting_coefficient_α_eV_Å": 0, "conduction_spin_splitting_meV": 0, "conduction_spin_splitting_coefficient_α_eV_Å": 0}, "structure": {"cell": {"a": 4.349, "c": 22.825}, "sites": [["Ca", "4e", 0, 0, 0.1684], ["Ca", "4f", "1/3", "2/3", 0.5496], ["Cu", "2c", "1/3", "2/3", 0.25], ["P", "2d", "1/3", "2/3", 0.75], ["P", "4f", "1/3", "2/3", 0.0924]], "relaxed_in": "r²SCAN", "starting_structure": "a calculated one from the Open Quantum Materials Database"}, "ground_state": {"method": "r²SCAN", "program": "dft", "energy_above_hull_meV_per_atom": 105, "magnetic_order": "none"}, "notes_on_the_results": {"notes": ["Without the coupling, neither edge is a threefold level that lies clear of the other bands, so no split-off energy is given.", "The remaining notes are on the crystal's structure and ground state.", "At its size, the gap in r²SCAN is typically 20 to 40% too narrow, by our tests, and can be under half the real one."]}, "run_times": {"this_property": ["r²SCAN+SOC single point with band energies (16 atoms, 72 k-points, with a search for the band edges over many further k-points): 18 s on 16 vCPUs (AMD EPYC)."]}}